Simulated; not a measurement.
{"formula": "LaMg2Rh2", "space_group": "P4/mbm", "property": "Bader charges", "method": {"name": "r²SCAN, with Bader's analysis of the density", "program": "our DFT code", "known_error": "In our tests on over 100 crystals, our DFT code's and VASP's mean charges of an element differed by 0.01 e in the median, and by about 0.3 e at most, in perchlorates, where our DFT code's match a calculation with all the electrons."}, "notes": ["A Bader charge is not an oxidation state: in a salt it's usually smaller, and in an alloy it also counts how the atoms share the space.", "Our own script averages the atoms' charges, and gives any maximum of the density on a bond between two like atoms of a non-metal or metalloid to those atoms.", "Electrons between the atoms, as in an electride, count as an atom's unless the density has a maximum there."], "structure": {"cell": {"a": 7.686, "c": 3.168}, "sites": [["La", "2a", 0, 0, 0], ["Mg", "4h", 0.1296, 0.6296, 0.5], ["Rh", "4g", 0.3347, 0.8347, 0]], "relaxed_in": "r²SCAN", "starting_structure": "a calculated one from the Alexandria database"}, "values": {"mean_charges_e": {"La": 1.05, "Mg": 1.52, "Rh": -2.04}, "mean_basin_volumes_Å3": {"La": 22.0, "Mg": 6.1, "Rh": 29.7}}, "ground_state": {"method": "r²SCAN", "program": "our DFT code", "energy_above_hull_meV_per_atom": 46, "magnetic_order": "none"}, "run_times": {"this_property": ["Our DFT code, r²SCAN single point with Bader charges (10 atoms, 500 k-points): 27 s on 4 vCPUs (AMD EPYC)."]}}